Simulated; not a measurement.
{"formula": "Sr2Pd2Al", "space_group": "Fdd2", "property": "surface energy and work function", "of": {"face": "(1 1 1)", "terminations": ["Sr, with Al at 0.79 Å beneath it as cut", "SrPd, with Sr at 0.41 Å beneath it as cut"]}, "method": {"name": "r²SCAN on a slab", "program": "dft", "known_error": "In our r²SCAN tests, work functions were 0.2 eV too low on average and up to 0.7 (37 faces of 16 crystals), and five elements' mean surface energies within 21% of measurement; compounds' are untested."}, "notes": ["The surface stress is rough: in our test on one face of a metal, it went from 0.8 to 1.9 N/m with the mesh and the thickness.", "The cut breaks 14.1 Sr–Al (3.43 to 3.72 Å), 14.1 Sr–Pd (3.16 to 3.34 Å), 12.1 Sr–Sr (3.80 to 3.83 Å), 2.0 Pd–Al (2.54 Å) and 2.0 Pd–Pd (3.01 Å) bonds per nm², for the two new faces together.", "The slab's two sides differ, so its energy and stress are their means, and any pair of numbers is in the order of the terminations.", "The slab is bare and stoichiometric. A learned potential (PET-OMat) chose its cut and starting positions, from which r²SCAN relaxed it, with its middle held. A reconstruction may have been missed, and no other thickness was tried."], "values": {"mean_surface_energy_J_per_m2": 0.78, "work_function_eV": [2.33, 2.61], "mean_tensile_surface_stress_averaged_over_directions_N_per_m": 1.0, "outer_atoms_move_out_from_slab_middle_A": [{"Sr": -0.07}, {"Pd": -0.29, "Sr": -0.1}]}, "structure": {"cell": {"a": 10.397, "b": 15.699, "c": 6.044}, "sites": [["Sr", "16b", 0.082, 0.2008, 0], ["Pd", "16b", 0.0899, 0.1284, 0.4914], ["Al", "8a", 0, 0, 0.2781]], "relaxed_in": "r²SCAN", "starting_structure": "a measured one from the Crystallography Open Database", "slab": {"atoms": 30, "thickness_A": 14.9, "surface_cell": {"a": 6.01, "b": 8.41, "gamma": 100.4}}}, "ground_state": {"method": "r²SCAN", "program": "dft", "energy_above_hull_meV_per_atom": 0, "magnetic_order": "none"}, "notes_on_the_results": {"notes": ["Another cut of this face gives 0.81 J/m², as the mean of its two sides."]}, "run_times": {"this_property": ["The learned potential PET-OMat, first guess at the structure, which DFT may not use (10 atoms): 7 s on 4 vCPUs (Intel Xeon).", "The learned potential PET-OMat, screening and relaxations of candidate slabs, 3 runs (at most 112 atoms): from 40 s (1 face) to 6.3 min (13 faces) on 16 vCPUs (AMD EPYC), summing to 8.2 min.", "r²SCAN relaxation in a fixed cell, 7 runs (cell with vacuum): from 69 s (30 atoms, 30 k-points, 5 steps) to 4.8 min (60 atoms, 16 k-points, 5 steps) on 16 vCPUs (Intel Xeon), summing to 18 min.", "r²SCAN single point, 14 runs: from 18 s (10 atoms, 9×9×9 k-mesh) to 4.2 min (60 atoms, 35 k-points, cell with vacuum) on 16 vCPUs (Intel Xeon), summing to 26 min.", "Together these used 14 vCPU-hours.", "These runs were for 7 cuts of its faces together."]}}